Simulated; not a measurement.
{"material": "amorphous Si₆₆B₃₄ oxynitride with 59% N", "nominal_atomic_percent": {"B": 14.09, "N": 34.55, "O": 24.01, "Si": 27.35}, "how_its_cells_were_made": "The learned potential PET-MAD-S 1.6 cooled 6 melts of about 99 atoms (starting temperature 3800 to 4400 K) at 110 to 120 K/ps, with its pressure corrected to DFT's, to 45% of their starting temperature, and then to 300 K in a few ps. VASP, in r²SCAN+rVV10 without spin, then relaxed each glass's atoms and volume at 0 K. Springs kept the hot anions from pairing. So fast a quench leaves more disorder than a real glass has, and the composition may really crystallise or unmix.", "caution": "Some of these results are doubtful; see the notes after them.", "cell": "Number 6 of 6. One cell's values scatter about the glass's.", "atoms_in_the_cell": {"B": 14, "N": 34, "O": 24, "Si": 27}, "structure": {"method": "A learned potential's quench, last relaxed in r²SCAN+rVV10 by our DFT code.", "cubic_cell_side_angstrom": 10.516, "positions_angstrom": {"B": [[6.85, 2.41, 5.96], [9.65, 7.22, 2.34], [6.25, 8.85, 3.43], [0.09, 8.89, 8.84], [9.32, 10.42, 8.3], [10.51, 5.08, 2.99], [8.39, 2.21, 7.69], [3.54, 3.77, 3.18], [8.21, 10.13, 4.65], [2.35, 4.34, 7.6], [7.39, 0.15, 7.07], [5.77, 1.42, 0.36], [7.96, 4.78, 8.18], [6.87, 4.07, 5.12]], "N": [[3.35, 6.68, 3.17], [9.02, 2.8, 0.46], [0.22, 4.16, 1.89], [6.63, 1.27, 1.52], [2.2, 7.3, 1.15], [9.66, 2.1, 3.15], [10.45, 0.36, 1.49], [7.59, 3.91, 2.46], [7.2, 1.57, 7.05], [9.93, 9.02, 7.63], [3.2, 3.37, 4.42], [1.0, 3.8, 7.63], [5.76, 3.39, 5.75], [8.39, 3.61, 7.93], [7.85, 9.64, 0.59], [7.5, 9.71, 3.47], [7.81, 10.19, 8.4], [3.6, 8.07, 9.42], [2.42, 10.04, 10.43], [10.23, 10.06, 9.67], [3.86, 5.5, 0.0], [8.3, 6.72, 2.77], [5.87, 2.97, 0.17], [3.93, 4.3, 2.05], [0.72, 2.02, 5.61], [8.6, 7.38, 5.55], [9.59, 1.39, 7.86], [5.88, 7.9, 4.42], [7.45, 9.87, 5.87], [2.33, 5.68, 8.19], [7.8, 2.95, 5.01], [0.29, 6.55, 2.91], [5.41, 0.12, 10.13], [9.65, 4.79, 4.14]], "O": [[6.11, 5.58, 1.15], [0.89, 7.93, 9.37], [9.55, 10.49, 4.71], [1.61, 1.1, 3.6], [1.84, 9.8, 6.28], [1.69, 8.78, 3.72], [0.2, 5.03, 9.84], [5.63, 9.18, 2.23], [4.48, 5.6, 5.35], [8.59, 5.5, 0.49], [7.61, 6.0, 8.48], [1.13, 2.11, 0.35], [3.91, 10.33, 7.98], [0.79, 7.5, 5.76], [6.27, 7.78, 7.02], [3.38, 1.23, 5.8], [7.11, 5.37, 4.86], [1.75, 1.25, 7.97], [5.06, 6.01, 8.32], [10.09, 6.27, 7.57], [3.45, 3.73, 7.07], [6.37, 8.12, 9.54], [3.42, 7.94, 5.52], [9.92, 8.26, 1.48]], "Si": [[9.81, 4.4, 0.47], [7.6, 5.51, 1.78], [6.33, 6.99, 8.39], [3.94, 9.83, 9.53], [8.74, 3.38, 3.7], [2.26, 1.95, 4.85], [1.01, 0.5, 0.12], [0.52, 2.17, 7.32], [10.33, 2.2, 1.53], [2.75, 0.38, 7.04], [2.17, 8.3, 10.33], [9.94, 7.62, 6.64], [6.95, 10.17, 1.92], [4.25, 4.06, 5.73], [0.63, 5.33, 8.34], [1.77, 7.44, 2.8], [7.42, 2.77, 1.16], [4.34, 7.01, 4.56], [1.94, 8.53, 5.33], [6.89, 9.68, 9.7], [3.34, 6.03, 1.54], [7.05, 8.2, 5.71], [0.03, 1.18, 4.25], [8.54, 6.1, 4.4], [3.66, 6.37, 9.04], [5.04, 4.4, 0.66], [9.51, 9.68, 0.78]]}}, "density": {"method": "The volume that VASP's r²SCAN+rVV10 gave after the learned potential's quench.", "known_error": "It was 4% from the measured density (root mean square) in 45 oxide glasses and dense films.", "g_per_cm3": 2.53}, "thermal_conductivity": {"method": "Calculated by the harmonic theory of Allen and Feldman, in r²SCAN+rVV10 without spin, by our plane-wave PAW DFT code. That relaxed the cell's atoms again at its volume, to 0.003 eV/Å, and found its force constants by perturbation theory, at 500 eV and Γ. They were interpolated to 4×4×4 wavevectors, with the long-ranged forces of the Born charges. A mode's diffusivity sums its couplings to the others by the heat flux, and we gave that sum's delta function a Gaussian's standard deviation of 1.9 meV, which is four spacings of the lower half of the modes. The modes have Bose–Einstein statistics, and the structure is frozen at every temperature. Anharmonicity, the long free paths of sound waves, any electrons' heat and a film's interfaces are left out.", "known_error": "It usually reads low, and it failed its check on films. For about 55 bulk oxide glasses at room temperature, it gave a median 0.8 of the measured value, and 0.65 to 1.1 for eight in ten. About a quarter of those were measured as diffusivities, which we multiplied by our own heat capacities. For 19 oxide and nitride films the median was 0.8 too, but that range was 0.5 to 1.6, and it predicted the changes between one laboratory's films no better than assuming none. In–Zn and In–Ga–Zn oxides read 0.45 to 0.75, and no oxide of Hf or Zr could be checked. Other temperatures are nearly unchecked, and the cold values can be much lower still, as Si₃N₄'s was at 100 K.", "at_300_k_w_per_m_k": 1.06, "along_x_y_and_z_at_300_k_w_per_m_k": [1.04, 1.14, 0.984], "by_temperature_w_per_m_k": {"100 K": 0.421, "150 K": 0.647, "200 K": 0.821, "250 K": 0.954, "300 K": 1.06, "400 K": 1.2, "500 K": 1.29, "600 K": 1.35}}, "dielectric_response": {"method": "Perturbation theory in r²SCAN+rVV10 by our DFT code, on a shifted 2×2×2 mesh, with the ions' part from the harmonic modes at Γ. One soft mode can dominate that part in a cell.", "known_error": "These weren't themselves checked against measurements. In 356 oxide cells both constants were a median 2% above those of a method in VASP, whose static constant erred by about 25% against measured oxides. That one was 1.6 to 1.8 times too high for five of nine films with much La or Zr, and only 0.4 to 0.6 of the four highest measured constants, those of Nb₂O₅, SrTa₂O₆, LaLuO₃ and a bismuth borate.", "electronic_dielectric_constant": 3.13, "static_dielectric_constant": 5.76, "mean_born_charges_e": {"B": 1.98, "N": -2.13, "O": -1.8, "Si": 3.25}}, "notes_on_the_results": {"caution": ["In this cell, as last relaxed in r²SCAN+rVV10 by our DFT code, boron has only two neighbours within 2 Å at 2 of 14 sites. The learned potential's fast quench often leaves such atoms, which a real glass needn't have. In r²SCAN+rVV10, cells with them typically have a harmonic mode at 1,800 to 2,100 cm⁻¹, which cells without them lack."]}, "run_times": ["r²SCAN+rVV10 relaxation, perturbation theory with a field and Allen–Feldman sums in our DFT code (99 atoms): 296 s on 16 vCPUs (AMD EPYC)."]}